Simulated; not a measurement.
{"formula": "CaCm2H8", "space_group": "Immm", "property": "relaxed structure and formation energy", "method": {"name": "r²SCAN", "program": "dft", "known_error": "On compounds of Pa to Cm in our tests, with or without rVV10, it missed over 50 measured formation enthalpies by 0.07 to 0.08 eV per atom and 147 volumes by 2.2% on average."}, "notes": ["DFT took every step of the relaxation. No distortion of lower symmetry was looked for, except any that an order of spins or orbitals brings, so the crystal may be unstable against one.", "The values with spin–orbit coupling rest on a further run, with no atom moved and the spins started along c. All the others leave it out. With Pa to Cm we haven't tested the coupling's effect on the formation energy against measurement, and it can differ much between functionals and between programs.", "The hull is built from a list of measured and predicted phases of these elements, in the same method. Most of those were relaxed by a learned potential and then loosely by DFT, which in a few left the potential's cell as it was.", "In our tests the cohesive energies of Th to Cm missed by up to 1 eV per atom.", "The density takes Cm's mass number as 247.", "The formation energy leaves out zero-point energy, which matters with so much hydrogen.", "A label such as H1 counts that element's sites, in the structure's order.", "The formation energy is relative to fcc Ca, antiferromagnetic distorted double hcp Cm and H₂ molecules.", "Our list of phases has no other structure of this formula, so none was compared.", "Nearly all the compounds of Cm from which the hull is built are copies of like elements' compounds, so a missing competing phase is likelier than usual.", "Curium has no stable isotope, so this crystal is radioactive.", "Its gap is called direct or indirect in the zone of the magnetic cell, which is twice as large as the crystal's primitive cell and folds its bands.", "r²SCAN can choose the wrong magnetic order, or give one to a crystal that really has none."], "structure": {"cell": {"a": 3.798, "b": 5.228, "c": 11.352}, "sites": [["Ca", "2a", 0, 0, 0], ["Cm", "4i", 0, 0, 0.323], ["H", "4h", 0, 0.2221, 0.5], ["H", "4j", 0.5, 0, 0.1826], ["H", "8l", 0, 0.2697, 0.154]], "relaxed_in": "r²SCAN", "before_relaxation": {"source": "a guess, made by putting other elements into another crystal's structure, with its cell estimated from like compounds, by learned potentials and a fit to DFT's volumes", "space_group": "Immm", "cell": {"a": 3.817, "b": 5.165, "c": 11.458}, "sites": [["Ca", "2a", 0, 0, 0], ["Cm", "4i", 0, 0, 0.3235], ["H", "4h", 0, 0.2186, 0.5], ["H", "4j", 0.5, 0, 0.1841], ["H", "8l", 0, 0.2641, 0.1573]]}}, "values": {"formation_energy_eV_per_atom": -0.619, "energy_above_hull_meV_per_atom": 7, "cohesive_energy_eV_per_atom": 3.19, "band_gap_eV": 0.56, "gap_is_direct": false, "least_direct_gap_eV": 1.28, "density_g_per_cm3": 7.99, "volume_Å3_per_atom": 10.24, "magnetic_order": "antiferromagnetic", "kind_of_order_is_decided_in_this_method": true, "net_moment_μB_per_formula_unit": 0.0, "formation_energy_with_spin_orbit_eV_per_atom": -0.615, "band_gap_with_spin_orbit_eV": 0.46, "dimensions_of_bonding": 3, "is_polar": false, "nearest_neighbours_Å": {"H–H": 2.21, "Ca–H": 2.25, "Cm–H": 2.26}, "neighbours": {"Ca": "12 H (4 at 2.25, 4 at 2.39 and 4 at 2.81 Å) [distorted CaH₁₂ cuboctahedron]", "Cm": "12 H at 2.26 to 2.61 Å [distorted CmH₁₂ anticuboctahedron]", "H1": "2 Cm at 2.32 Å and 2 Ca at 2.39 Å", "H2": "2 H at 2.21 Å (66° apart), 4 Cm (2 at 2.48 and 2 at 2.61 Å) and 2 Ca at 2.81 Å", "H3": "1 H at 2.21 Å, 1 Ca at 2.25 Å and 3 Cm (2 at 2.26 and 1 at 2.38 Å)"}, "shortest_distances_of_other_pairs_Å": {"Cm–Cm": 3.63, "Ca–Cm": 3.67, "Ca–Ca": 3.8}, "lowest_mixture_of_other_formulas": [{"formula": "CmH3", "space_group": "P-3c1", "share_of_atoms": 0.727, "formation_energy_eV_per_atom": -0.609, "structure_is_by_analogy": true}, {"formula": "CaH2", "space_group": "Pnma", "share_of_atoms": 0.273, "formation_energy_eV_per_atom": -0.673, "structure_is_from": "the Materials Project"}], "energy_above_that_mixture_meV_per_atom": 7}, "notes_on_the_results": {"notes": ["Through its 12 H, Ca shares faces with 2 Ca and 10 Cm, and corners with 4 Cm. Through its 12 H, Cm shares faces with 5 Ca and 6 Cm, an edge with 1 Cm, and corners with 2 Ca and 2 Cm.", "The relaxed crystal is itself among the listed phases, one built by analogy with a form of CaPu₂H₈.", "At its size, the gap in r²SCAN is typically 20 to 40% too narrow, by our tests, and can be under half the real one."]}, "run_times": {"relaxation_and_ground_state": ["r²SCAN single point, 9 runs (spin-polarised): from 15 s (11 atoms, 240 k-points, light settings) to 62 s (11 atoms, 384 k-points) on 4 vCPUs, summing to 4.1 min.", "r²SCAN single point, 6 runs (22 atoms, 120 k-points, spin-polarised, light settings): 11 to 27 s each on 16 vCPUs (Intel Xeon), summing to 96 s.", "r²SCAN relaxation, 3 runs (spin-polarised): from 28 s (11 atoms, 320 k-points, 2 steps) to 47 s (22 atoms, 160 k-points, 4 steps) on 16 vCPUs (Intel Xeon), summing to 2.0 min.", "r²SCAN single point with band energies, 4 runs (22 atoms, spin-polarised): from 13 s (60 k-points, bands at 16 k-points) to 34 s (160 k-points, bands at 117 k-points) on 16 vCPUs (Intel Xeon), summing to 90 s.", "r²SCAN+SOC single point with band energies (22 atoms, 60 k-points, bands at 16 k-points): 2.4 min on 16 vCPUs (Intel Xeon).", "Together these used 2.3 vCPU-hours."]}}